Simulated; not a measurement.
{"formula": "BaFeIrAs2", "space_group": "I-4m2", "property": "electric field gradients and quadrupole couplings", "method": {"name": "r²SCAN", "program": "dft", "known_error": "These runs use the DFT code's usual PAW data, as the ground state did."}, "notes": ["The gradients are for atoms at rest. Vzz is the tensor's principal value of largest size. A coupling is the size of eQVzz/h, for the isotope's tabulated quadrupole moment Q (Stone, IAEA, INDC(NDS)-0833, 2021).", "Spin–orbit coupling is left out, which can move the gradients at and beside Ir. In our tests it moved some heavy elements' by next to nothing, and Bi's in Bi₂Se₃ by over half.", "The gradients are those of the magnetic state, whose order, uneven filling of the orbitals or slight distortion can give a site a gradient or an asymmetry that the structure's symmetry forbids. Where it makes a site's atoms differ, the largest is given. An NQR line leaves out the hyperfine field of that order, which would split it.", "The remaining notes are on the crystal's structure and ground state.", "r²SCAN puts the magnetic metals Cr, Fe and Co too low in energy beside many of their compounds, so one that has been made can seem unstable, most of all where that element is among its competing phases.", "r²SCAN can give a metal moments that are too large, or that the real one lacks, and can choose the wrong order."], "caution": "Some of these results are doubtful; see the notes after them.", "structure": {"cell": {"a": 4.046, "c": 13.026}, "sites": [["Ba", "2a", 0, 0, 0], ["Fe", "2c", 0, 0.5, 0.25], ["Ir", "2d", 0, 0.5, 0.75], ["As", "4e", 0, 0, 0.3557]], "relaxed_in": "r²SCAN", "starting_structure": "a calculated one, made by putting other elements into a structure from the Materials Project or the Crystallography Open Database and relaxing it with the learned potential PET-OMat"}, "values": {"sites": {"Ba": {"Vzz_1e21_V_per_m2": -7.67, "asymmetry": 0.09, "isotope": "137Ba", "quadrupole_coupling_size_MHz": 43.8, "highest_NQR_line_MHz": 21.9}, "Fe": {"Vzz_1e21_V_per_m2": 1.58, "asymmetry": 0.12}, "Ir": {"Vzz_1e21_V_per_m2": 8.08, "asymmetry": 0.07, "Vzz_axis": "along c", "isotope": "191Ir", "quadrupole_coupling_size_MHz": 160, "highest_NQR_line_MHz": 79.8}, "As": {"Vzz_1e21_V_per_m2": 5.43, "asymmetry": 0.63, "isotope": "75As", "quadrupole_coupling_size_MHz": 40.8, "highest_NQR_line_MHz": 21.7}}}, "ground_state": {"method": "r²SCAN", "program": "dft", "energy_above_hull_meV_per_atom": 62, "magnetic_order": "antiferromagnetic"}, "notes_on_the_results": {"notes": ["By Löwdin's projections in the DFT code, Ir's d orbitals hold 8.13 electrons, and dxy + dx²−y² − (dxz + dyz)/2 − dz² is −0.02, with z along the axis of Vzz. These counts move charge from anions to cations, so they compare only between sites with like neighbours, and to about 0.03 electron. A positive imbalance makes Vzz more positive, but uneven p orbitals, which aren't counted, often outweigh it.", "The gradient at Ir is less sure than the known error says.", "At Ba, Fe and As, a coarser mesh of k-points may change the gradient by up to a quarter, or by 0.04 × 10²¹ V/m² where it is small."]}, "run_times": {"this_property": ["r²SCAN single point with electric field gradients (10 atoms, 1,792 k-points, spin-polarised): 3.6 min on 16 vCPUs (Intel Xeon).", "r²SCAN single point with electric field gradients on a coarser k-mesh as a check (10 atoms, 864 k-points, spin-polarised): 1.7 min on 16 vCPUs (Intel Xeon).", "r²SCAN single point (10 atoms, 420 k-points, spin-polarised): 61 s on 16 vCPUs (AMD EPYC).", "Together these used 1.7 vCPU-hours."]}}